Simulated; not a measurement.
{"formula": "W3CoB3", "space_group": "Cmcm", "property": "surface energy and work function", "of": {"face": "(1 3 0)", "termination": "2 B, with W2B at 0.24 Å beneath it as cut"}, "method": {"name": "r²SCAN on a slab", "program": "dft", "known_error": "In our r²SCAN tests, work functions were 0.2 eV too low on average and up to 0.7 (37 faces of 16 crystals), and five elements' mean surface energies within 21% of measurement; compounds' are untested."}, "notes": ["The slab has no spin, so any moment that Co would take up at the face is left out.", "The surface stress is rough: in our test on one face of a metal, it went from 0.8 to 1.9 N/m with the mesh and the thickness.", "The cut breaks 29.4 W–B (2.31 to 2.49 Å), 23.5 W–W (2.84 to 3.17 Å), 11.8 W–Co (2.64 to 2.68 Å) and 5.9 Co–B (2.05 Å) bonds per nm², for the two new faces together.", "The slab is bare and stoichiometric. A learned potential (PET-OMat) chose its cut and starting positions, from which r²SCAN relaxed it. A reconstruction may have been missed, and no other thickness was tried.", "The values leave out spin–orbit coupling."], "values": {"surface_energy_J_per_m2": 3.15, "work_function_eV": 4.88, "tensile_surface_stress_averaged_over_directions_N_per_m": 5.1, "outer_atoms_move_out_from_slab_middle_A": {"B": -0.04}}, "structure": {"cell": {"a": 3.167, "b": 8.412, "c": 10.727}, "sites": [["W", "4c", 0, 0.0014, 0.25], ["W", "8f", 0, 0.2886, 0.1063], ["Co", "4a", 0, 0, 0], ["B", "4c", 0, 0.7085, 0.25], ["B", "8f", 0, 0.4151, 0.6022]], "relaxed_in": "r²SCAN", "starting_structure": "a measured one from the Crystallography Open Database", "slab": {"atoms": 70, "thickness_A": 10.5, "surface_cell": {"a": 6.35, "b": 10.73, "gamma": 90.0}}}, "ground_state": {"method": "r²SCAN", "program": "dft", "energy_above_hull_meV_per_atom": 0, "magnetic_order": "none"}, "run_times": {"this_property": ["The learned potential PET-OMat, first guess at the structure, which DFT may not use (14 atoms): 8 s on 4 vCPUs (Intel Xeon).", "The learned potential PET-OMat, screening and relaxations of candidate slabs, 4 runs: from 29 s (at most 112 atoms, 1 face) to 3.2 min (at most 112 atoms, 13 faces) on 16 vCPUs (Intel Xeon), summing to 5.2 min.", "r²SCAN relaxation in a fixed cell (70 atoms, 24 k-points, cell with vacuum, 7 steps): 86 s on 16 vCPUs (AMD EPYC).", "r²SCAN single point (70 atoms, 54 k-points, cell with vacuum): 61 s on 16 vCPUs (AMD EPYC).", "r²SCAN single point (14 atoms, 1,674 k-points): 2.0 min on 4 vCPUs (AMD EPYC).", "r²SCAN relaxation in a fixed cell, 3 runs (cell with vacuum): from 19 s (14 atoms, 144 k-points, 5 steps) to 92 s (98 atoms, 20 k-points, 7 steps) on 16 vCPUs (AMD EPYC), summing to 2.4 min.", "r²SCAN single point, 6 runs: from 20 s (14 atoms, 2,268 k-points) to 1.7 min (98 atoms, 42 k-points, cell with vacuum) on 16 vCPUs (AMD EPYC), summing to 5.2 min.", "Together these used 4.2 vCPU-hours.", "These runs were for 4 cuts of its faces together."]}}